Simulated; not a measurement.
{"material": "amorphous SiO₂/largely crystalline HfO₂ with an oxide layer of 50% Be and 50% Mg, at 10.9×10¹⁴ cations/cm²", "family": "thinner and thicker dipole layers between amorphous silica and largely crystalline hafnia", "design": {"dopant": "Be", "codopant": "Mg", "share": 50, "cations": 12}, "added_cations_1e14_per_cm2": {"Be": 5.44, "Mg": 5.44}, "method": "Learned potentials made this structure. NEP89 quenched the two films, and PET-MAD relaxed them, and then, with every mass set to 25 u, melted the middle of the stack at 5000 K, held it at 3200 K for 4.5 ps, cooled it to 1400 K in 9 ps and then to 100 K, and relaxed it. r²SCAN at 500 eV (PAW, Γ point, dipole correction) then relaxed it for up to 12 steps, towards 0.12 eV/Å. Atoms tagged 0 stayed where the potentials put them, and those tagged 2 moved as one body. The undoped stacks' and crystalline oxides' values were calculated beforehand in the DFT code, with the same PAW files. A threshold shift is the vacuum step of a blank, which is the same stack with a layer of HfO₂, less this stack's. The blank's layer has as many cations as this one. What HSE06 adds to the blank is taken from a blank with eight. No cell was tested for whether bonds still join the silica to the hafnia.", "check_against_measurements": "At this dose the method failed its check. With La, Al and Y, mean shifts from the blank were 0.37 V off, where predicting no shift gives 0.29, though the three came out in the measured order. From the stack with no layer, which wasn't the check's zero, they were 0.20 V off. The measured values were interpolated or scaled from other doses, and the other elements and quantities are unchecked at this one. No measured shift was compared for Be. Measured with Mg alone, in other stacks: −0.2 V (Ritzenthaler et al., ICICDT 2015) and −0.5 V (Sato et al., VLSI Symposium 2008), both at unknown doses.", "limits": "There is no silicon channel, gate metal or fixed charge, and the layer was put at the interface by hand. The potentials have no explicit long-range electrostatics. PET-MAD's energies favour large dipoles more than r²SCAN's do, so it probably exaggerates differences between layers. The slab's free faces can set its gap. The melt's height is fixed by an assumed volume for each oxide, which the added thickness mostly repeats.", "note": "This is one small glass. Its step scatters from glass to glass by 0.6 to 1.2 V, depending on the layer, so only the mean of many is a prediction. A state's shares are as the DFT code divides it among the atoms, and another division would give other shares.", "zero_of_the_shifts": "The blank only adds HfO₂ to HfO₂, which should shift nothing, yet its vacuum step lies 0.41 ± 0.05 V from that of the stack with no layer, for an unknown cause. So the zero of these shifts is unsure by about that much, and those from the blank were mostly more negative than the measured ones. This layer's mean shift is negative from the blank and positive from the stack with no layer, so the calculation doesn't show which way it moves a threshold.", "threshold_shift_of_all_cells_V": {"mean": -0.399, "standard_error": 0.084, "cells": 128, "mean_from_the_stack_with_no_layer": 0.011}, "r2SCAN": {"vacuum_step_hafnia_less_silica_eV": -1.202, "slab_gap_eV": 4.445, "highest_filled_state_shares": {"O": 0.95, "Si": 0.01, "Hf": 0.02, "Mg": 0.01, "Be": 0.01}, "lowest_empty_state_shares": {"O": 0.4, "Si": 0.0, "Hf": 0.59, "Mg": 0.0, "Be": 0.0}, "threshold_shift_V": -0.454, "largest_force_left_eV_per_angstrom": 0.647, "dopants": {"Be": {"effective_coordination_number": 3.07, "oxygen_bond_angstrom": 1.553, "share_of_its_oxygens_on_Si": 0.44, "share_of_its_oxygens_on_Hf": 0.67}, "Mg": {"effective_coordination_number": 4.54, "oxygen_bond_angstrom": 2.043, "share_of_its_oxygens_on_Si": 0.54, "share_of_its_oxygens_on_Hf": 0.62}}, "Si_O_Si_bridges": 40, "oxygens_on_one_Si": 16, "O_O_bonds": 0}, "structure_from_the_learned_potentials": {"cell_angstrom": [10.5, 10.5, 28.0], "elements": "O O O O O O O O Si O Si O O O Si O Si O O Si O Si O O Si Si Si O O O Si O O O Si O Si O O O Si O O O O O O O O Si Si Si Si O Si O O O O Si O O Si O Si O Si O O O Si Si Hf O O Hf Hf O O O O Hf O O O O O Hf O Hf O O O O Hf O O Hf O Hf O Hf O O O O O O Hf O O O O Hf Hf Hf O Hf O O Hf O O O Hf O Hf O O O Hf Hf O O Hf O Hf O O O Hf O Hf O Mg O O O Mg Mg O Be O O Be O Be Be Mg O O O O Mg Be Mg O Be", "tags": "001010101101101100101000000111100101010101101000101000101111001110101011212122221212212111121121211212122211222212112122112122122122112111121211111111111111111111111111", "positions_angstrom": [[5.346, 7.885, 5.415], [6.791, 5.822, 5.816], [7.816, 0.256, 10.772], [0.037, 2.566, 6.631], [5.224, 5.272, 11.342], [3.437, 4.273, 8.05], [0.102, 7.744, 11.599], [1.665, 0.792, 5.663], [4.75, 0.791, 12.355], [7.319, 4.3, 14.19], [1.586, 2.216, 6.425], [7.392, 5.163, 9.963], [1.57, 1.899, 11.868], [2.336, 8.826, 7.161], [8.742, 0.201, 9.41], [1.674, 3.608, 9.763], [7.77, 0.373, 6.264], [4.191, 5.452, 5.791], [7.81, 0.865, 13.637], [1.474, 7.513, 7.638], [3.392, 3.846, 12.609], [8.383, 5.905, 6.085], [7.542, 0.557, 7.859], [5.347, 9.317, 7.611], [9.937, 8.491, 5.875], [5.214, 8.133, 8.726], [2.143, 9.734, 5.8], [1.002, 5.373, 11.663], [5.582, 10.1, 13.092], [3.857, 8.479, 9.503], [0.05, 1.692, 11.25], [5.153, 6.782, 7.81], [8.458, 3.424, 7.95], [1.928, 2.804, 14.548], [2.932, 2.97, 8.865], [5.571, 2.196, 12.238], [5.375, 6.476, 6.213], [6.866, 6.891, 12.254], [8.534, 5.994, 7.71], [4.036, 0.001, 11.151], [9.028, 3.075, 6.452], [9.93, 0.608, 12.25], [9.958, 5.028, 9.522], [8.937, 9.77, 5.964], [3.58, 7.957, 12.039], [9.098, 7.178, 5.338], [3.725, 9.862, 5.359], [1.899, 6.135, 6.858], [9.993, 1.272, 9.715], [8.52, 4.809, 8.82], [2.282, 9.89, 15.799], [2.922, 4.879, 6.619], [5.168, 9.394, 5.983], [10.449, 7.977, 7.329], [0.489, 8.514, 10.214], [0.84, 8.941, 5.096], [6.247, 7.598, 9.888], [10.034, 3.234, 11.343], [9.66, 9.28, 9.563], [0.458, 4.308, 10.535], [6.382, 10.398, 5.55], [2.355, 1.893, 7.811], [3.282, 9.082, 10.894], [4.074, 2.363, 9.718], [8.412, 0.024, 12.358], [8.192, 1.866, 5.755], [2.486, 2.53, 13.053], [2.261, 3.598, 5.827], [1.279, 7.416, 9.259], [8.988, 4.465, 5.6], [0.247, 6.502, 12.649], [6.441, 6.236, 10.805], [3.964, 2.323, 22.479], [4.94, 3.702, 15.319], [2.676, 4.076, 22.849], [2.875, 9.354, 18.849], [1.299, 4.075, 21.379], [0.177, 9.325, 21.083], [7.957, 5.818, 20.888], [7.951, 9.32, 20.888], [1.4, 4.347, 19.062], [3.961, 9.323, 22.48], [3.899, 4.071, 18.959], [5.43, 5.824, 21.081], [5.115, 7.573, 22.9], [6.719, 0.567, 19.174], [2.703, 9.323, 20.896], [2.819, 5.802, 18.593], [9.626, 9.104, 17.695], [8.41, 5.69, 15.224], [4.228, 2.348, 17.244], [7.921, 7.572, 22.841], [6.791, 9.503, 17.116], [3.995, 8.144, 17.795], [1.298, 7.576, 21.381], [4.37, 5.726, 17.171], [2.67, 0.573, 22.851], [0.073, 0.471, 17.617], [1.726, 7.544, 19.251], [3.967, 5.823, 22.477], [9.273, 0.636, 19.162], [6.55, 4.075, 21.374], [1.488, 0.564, 19.246], [10.362, 7.576, 22.904], [5.117, 4.074, 22.902], [2.673, 7.576, 22.852], [1.446, 2.132, 17.204], [6.668, 4.094, 19.226], [9.21, 9.323, 22.472], [2.707, 5.827, 20.896], [0.179, 2.326, 21.083], [5.426, 9.325, 21.084], [8.042, 7.544, 15.594], [9.212, 2.324, 22.473], [5.504, 0.602, 17.385], [5.423, 4.438, 13.64], [5.113, 0.574, 22.904], [2.815, 2.276, 18.7], [7.92, 0.576, 22.837], [10.36, 0.574, 22.901], [5.418, 4.022, 17.463], [1.588, 9.376, 17.244], [7.923, 4.077, 22.85], [7.164, 7.541, 19.184], [6.543, 0.575, 21.372], [7.953, 2.332, 20.889], [7.99, 9.39, 18.762], [0.182, 5.826, 21.088], [10.364, 4.073, 22.903], [9.866, 6.194, 18.31], [1.296, 0.575, 21.379], [9.211, 5.822, 22.475], [8.341, 8.99, 12.732], [5.965, 1.009, 15.359], [6.546, 7.575, 21.371], [3.646, 0.153, 16.195], [7.991, 5.704, 18.74], [1.901, 6.383, 16.691], [9.161, 1.69, 16.819], [2.705, 2.321, 20.897], [3.951, 7.295, 15.9], [5.427, 2.325, 21.083], [8.166, 2.273, 18.714], [4.038, 0.505, 18.89], [4.823, 3.434, 10.962], [1.708, 9.505, 10.653], [7.252, 5.164, 16.92], [10.229, 5.251, 15.637], [0.452, 7.643, 17.626], [5.29, 8.07, 13.195], [3.55, 1.293, 13.413], [1.349, 1.945, 15.655], [4.443, 6.155, 14.043], [9.252, 3.916, 18.883], [6.454, 0.325, 14.115], [2.638, 8.56, 15.0], [1.048, 5.935, 15.393], [8.222, 7.518, 12.706], [7.736, 2.021, 15.425], [1.067, 0.411, 15.405], [9.234, 6.384, 13.219], [6.733, 2.345, 17.274], [5.544, 8.218, 15.202], [4.117, 1.894, 15.269], [10.467, 4.785, 18.622], [3.004, 6.045, 12.618], [1.346, 6.422, 13.853], [6.861, 8.406, 15.97]]}, "structure_after_r2SCAN": {"cell_angstrom": [10.5, 10.5, 28.0], "elements": "O O O O O O O O Si O Si O O O Si O Si O O Si O Si O O Si Si Si O O O Si O O O Si O Si O O O Si O O O O O O O O Si Si Si Si O Si O O O O Si O O Si O Si O Si O O O Si Si Hf O O Hf Hf O O O O Hf O O O O O Hf O Hf O O O O Hf O O Hf O Hf O Hf O O O O O O Hf O O O O Hf Hf Hf O Hf O O Hf O O O Hf O Hf O O O Hf Hf O O Hf O Hf O O O Hf O Hf O Mg O O O Mg Mg O Be O O Be O Be Be Mg O O O O Mg Be Mg O Be", "tags": "001010101101101100101000000111100101010101101000101000101111001110101011212122221212212111121121211212122211222212112122112122122122112111121211111111111111111111111111", "positions_angstrom": [[5.346, 7.885, 5.415], [6.791, 5.822, 5.816], [7.711, 0.242, 10.626], [0.037, 2.566, 6.631], [5.157, 5.212, 11.109], [3.437, 4.273, 8.05], [0.08, 7.784, 11.531], [1.665, 0.792, 5.663], [4.724, 0.84, 11.945], [7.158, 4.017, 13.864], [1.586, 2.216, 6.425], [7.296, 5.047, 9.912], [1.509, 1.789, 11.558], [2.336, 8.826, 7.161], [8.648, 0.177, 9.284], [1.624, 3.596, 9.663], [7.77, 0.373, 6.264], [4.191, 5.452, 5.791], [7.709, 0.809, 13.418], [1.474, 7.513, 7.638], [3.217, 3.845, 12.412], [8.383, 5.905, 6.085], [7.542, 0.557, 7.859], [5.347, 9.317, 7.611], [9.937, 8.491, 5.875], [5.214, 8.133, 8.726], [2.143, 9.734, 5.8], [0.962, 5.385, 11.515], [5.528, 10.113, 12.675], [3.784, 8.362, 9.384], [-0.044, 1.629, 11.064], [5.153, 6.782, 7.81], [8.458, 3.424, 7.95], [1.818, 2.607, 14.227], [2.932, 2.97, 8.865], [5.585, 2.244, 11.909], [5.375, 6.476, 6.213], [6.707, 6.83, 12.245], [8.534, 5.994, 7.71], [3.983, -0.004, 10.784], [9.028, 3.075, 6.452], [9.849, 0.535, 12.057], [9.927, 5.058, 9.511], [8.937, 9.77, 5.964], [3.415, 7.981, 11.858], [9.098, 7.178, 5.338], [3.725, 9.862, 5.359], [1.899, 6.135, 6.858], [9.883, 1.266, 9.541], [8.52, 4.809, 8.82], [2.052, 9.749, 15.391], [2.922, 4.879, 6.619], [5.168, 9.394, 5.983], [10.449, 7.977, 7.329], [0.395, 8.52, 10.124], [0.84, 8.941, 5.096], [6.264, 7.616, 9.87], [9.988, 3.188, 11.242], [9.561, 9.261, 9.456], [0.43, 4.271, 10.466], [6.382, 10.398, 5.55], [2.355, 1.893, 7.811], [3.166, 9.091, 10.695], [4.121, 2.417, 9.692], [8.334, -0.065, 12.183], [8.192, 1.866, 5.755], [2.407, 2.471, 12.723], [2.261, 3.598, 5.827], [1.225, 7.382, 9.24], [8.988, 4.465, 5.6], [0.116, 6.478, 12.482], [6.389, 6.237, 10.773], [3.768, 2.166, 22.058], [4.751, 3.605, 14.98], [2.479, 3.919, 22.428], [2.682, 9.218, 18.429], [1.103, 3.918, 20.958], [-0.019, 9.168, 20.662], [7.76, 5.661, 20.468], [7.755, 9.163, 20.467], [1.176, 4.189, 18.653], [3.765, 9.166, 22.059], [3.684, 3.903, 18.565], [5.234, 5.667, 20.66], [4.919, 7.416, 22.479], [6.512, 0.394, 18.732], [2.507, 9.166, 20.476], [2.609, 5.629, 18.223], [9.413, 8.925, 17.241], [8.205, 5.454, 14.791], [4.046, 2.198, 16.872], [7.725, 7.415, 22.42], [6.676, 9.36, 16.627], [3.848, 8.108, 17.358], [1.102, 7.419, 20.96], [4.186, 5.637, 16.851], [2.474, 0.416, 22.43], [-0.137, 0.31, 17.208], [1.549, 7.402, 18.847], [3.771, 5.666, 22.056], [9.066, 0.462, 18.745], [6.354, 3.918, 20.953], [1.276, 0.404, 18.834], [10.166, 7.419, 22.483], [4.921, 3.917, 22.481], [2.477, 7.419, 22.431], [1.238, 1.965, 16.805], [6.47, 3.965, 18.808], [9.014, 9.166, 22.051], [2.511, 5.67, 20.475], [-0.017, 2.168, 20.662], [5.23, 9.168, 20.663], [7.696, 7.404, 14.732], [9.015, 2.167, 22.052], [5.302, 0.435, 16.956], [5.184, 4.285, 13.258], [4.917, 0.417, 22.483], [2.61, 2.108, 18.288], [7.724, 0.419, 22.416], [10.164, 0.417, 22.48], [5.192, 3.896, 17.078], [1.378, 9.228, 16.84], [7.726, 3.92, 22.429], [6.965, 7.398, 18.767], [6.347, 0.418, 20.951], [7.757, 2.175, 20.468], [7.79, 9.233, 18.325], [-0.014, 5.669, 20.667], [10.168, 3.916, 22.482], [9.668, 6.074, 17.939], [1.1, 0.418, 20.958], [9.015, 5.665, 22.054], [8.25, 8.917, 12.546], [5.726, 0.931, 14.981], [6.349, 7.418, 20.95], [3.387, 0.06, 15.775], [7.796, 5.563, 18.335], [1.688, 6.19, 16.374], [8.957, 1.567, 16.435], [2.509, 2.164, 20.476], [3.74, 7.151, 15.507], [5.231, 2.168, 20.662], [7.971, 2.118, 18.29], [3.836, 0.363, 18.478], [5.585, 3.429, 10.307], [1.612, 9.558, 10.445], [7.046, 5.154, 16.495], [9.989, 5.014, 15.337], [0.278, 7.499, 17.25], [5.13, 8.1, 12.887], [3.536, 1.293, 13.01], [1.131, 1.763, 15.269], [4.26, 6.027, 13.755], [9.042, 3.772, 18.435], [6.32, 0.278, 13.785], [2.427, 8.415, 14.626], [0.823, 5.714, 15.129], [8.006, 7.523, 13.029], [7.517, 2.017, 15.041], [0.816, 0.247, 14.998], [9.101, 6.233, 12.939], [6.532, 2.235, 16.88], [5.267, 8.204, 14.842], [3.871, 1.817, 14.928], [10.257, 4.636, 18.176], [2.835, 5.986, 12.356], [1.166, 6.325, 13.709], [6.654, 8.304, 15.449]]}, "run_times": ["melt and quench of 2 cells with the learned potential PET-MAD, 64 runs (168 atoms): 2,767 to 6,503 s each on 4 vCPUs (AMD EPYC, Intel Xeon).", "r²SCAN relaxation, 128 runs (168 atoms): 121 to 727 s each on 16 vCPUs (AMD EPYC, Intel Xeon).", "HSE06 single point, 4 runs (168 atoms): 395 to 955 s each on 16 vCPUs (AMD EPYC, Intel Xeon)."]}